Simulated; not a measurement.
{"film": "RuAl", "face": "RuAl(100)", "precursor": "Ru(EtCp)2", "co_reactants": ["Al(CH3)2Cl", "H2"], "abbreviations": {"EtCpH": "1-ethylcyclopentadiene, C7H10", "EtCp": "ethylcyclopentadienyl, C7H9"}, "about": "A calculated cycle of thermal atomic layer deposition (ALD), in growth on one face of the film itself, so it says nothing of nucleation on another material. Its values are calculated, and use a measurement only where they say so. The precursor and the process may never have been tried, and volatility wasn't calculated. * marks an adsorbed species, (g) a gas and (s) a solid. Formulas show which atoms are joined, and no multiple bonds.", "caveat": "In rev-vdW-DF2's tests of this slab with Cl, CO and an adatom, a finer k-mesh than the energies' moved an energy of adsorption by up to 0.02 eV (0.9%), a wider cell (where the site was the same) by 0.02 eV (0.9%), and more held layers by 0.02 eV (1.2%), where the percentages are of those energies' mean size.", "series": ["Thermal ALD on RuAl(100) with Al(CH3)2Cl and then H2, in which the metal's precursor changes", "Thermal ALD on RuAl(100) from Ru(EtCp)2, in which the co-reactant changes", "Thermal ALD from Ru(EtCp)2 and Al(CH3)2Cl and then H2, in which the film or its face changes"], "conditions": "Ru(EtCp)2 at 10 Pa for 2 s, then Al(CH3)2Cl at 100 Pa for 10 s, then H2 at 100 Pa for 10 s, each followed by 5 s in vacuum. Single Al(CH3)2Cl units are in equilibrium with larger molecules, which are taken to land as such units with no barrier.", "method": {"slab": "The slab was cut from the crystal at rev-vdW-DF2's lattice (a = 2.993 Å), and is 8.8 Å thick, with its lowest 57% of atoms held and Al outermost. In rev-vdW-DF2 it had the lowest surface energy of 8 endings of 5 low-index faces that aren't polar, each in its smallest cell, at chemical potentials midway between those of the film's equilibria with its two neighbouring solids.", "dft": "Plane-wave PAW DFT in our DFT code. Each adsorbed fragment and each step was calculated alone on a slab about 11 to 14 Å wide. Learned potentials proposed poses and paths, and rev-vdW-DF2 gave the structures and the adsorbates' harmonic vibrations. r²SCAN+rVV10, optB88-vdW and RPBE are single points on those. optB88-vdW is close kin to rev-vdW-DF2, so their agreement shows little. RPBE has no dispersion, and can leave a molecule unbound on those structures, which acts as a false barrier to its landing, so its kinetics means little for bulky precursors.", "network": "The steps were listed by rule: the loss of each ligand, the scissions of small fragments, chosen transfers of H and of ligands, and the ways to volatile products. A step outside that list may be faster. A metal complex or silane that any of our cycles doses is taken only in the pose in which it lands, even where a step makes it on the face. Some have a form that is lower by 0.2 to about 2 eV, so such a step can be far too slow. A larger ligand breaks down only by the one or two routes that a rough search with the learned potential PET-MAD found easiest, and takes H in one order. That choice matters: for one Ru precursor, adding other cycles' carbon fragments cut the growth 7 to 600 times, and the precursor's own deposition thousands of times. The co-reactant by itself runs on all this cycle's steps, which depend on the precursor's ligands, so its own deposit, and whether growth counts as self-limited, can differ greatly between cycles on one face.", "rates": "Harmonic transition-state theory, on the adsorbates' own modes less a saddle's lowest, with those under 50 cm⁻¹ raised to that, and ideal gases with their full entropy. There's no tunnelling, and equivalent paths count once. Diffusion and a molecule's landing in its adsorbed state are assumed to have no barrier. An atom joins or leaves a solid, with no barrier, as a bare adatom. On a flat face a lone one usually lies well above the solid, so the last ligand may leave more easily at a real step or island. A metal atom can also do so with one of the face's O, as at a kink, and in a further run with one halogen. Either can give etching, which may or may not be real. Where DFT's layers of a compound film's own elements, or of Al or Zn, gather into islands, atoms also pass straight between those and the solids, which can speed etching as well as growth, though a step's values are a lone adatom's. Other atoms first have to leave theirs.", "simulation": "Our own mean-field rate equations, with 15 sites a nm² and nothing fitted to measurements, ran from the clean face for up to 100 cycles. Residues can go on building up for thousands, so even a growth that isn't marked as still changing may later fall, or stop. By-products never return, one with a metal, Si or B but no C or H leaves no faster than its vapour pressure in that functional allows (where it isn't also a reactant, and the calculated solids and 100 Pa of O2 can make it up; RPBE's is often many powers of ten above the others', and can give false etching), and the face keeps its structure. In a cycle, residues stay on top and block the face, and a solid that their chemical potentials favour is only noted. The precursor was also run by itself, on the steps that all its cycles on this face share, and once more with its metal's carbides, nitrides, oxides and phosphides free to grow and one atomic layer of the film within reach. Any carbon of its own can also become graphite, with no barrier, in a third such run, and in no other. In those three its own O, and its N except on a nitride, are crowded as its other fragments are. No other solid has a surface of its own, so the model can miss the growth of an oxide that ends a real window. The cycles ended sooner only where they repeated exactly, or were very slow to integrate. Any others are marked as still changing if their deposit varied by over 5% plus 0.005 atoms a nm² in the last 30, unless they swing. A swing's mean can depend on the time steps. The metal and each calculated compound of the film's two elements can grow, with no barrier to nucleation or to mixing, though a bare metal atom reaches a compound only through its pure solid, and one atomic layer of the earlier film can react in each cycle, or in the whole of a reactant's run by itself. Many windows rest on that depth. Bare foreign adatoms that are under 1e-20 a site name no solid, unless the face also holds islands of them, or bare carbon chains. A gas whose solids weren't calculated is assumed to have another halide's vapour pressure: RuCl3 takes RuI3's. In rev-vdW-DF2 at 300 °C, 37 pairs of one metal's like chlorides, bromides and iodides, of which at least one was under 100 Pa, differed by a mean 0.8 powers of ten (6% of the free energy of vaporisation), and Mo's and Rh's fluorides by up to 4.", "crowding": "A fragment's binding weakens as in DFT's layers of it, or of one with the same two or more atoms other than H, and steeply beyond the densest, which a small cell can make too sharp for a large ligand. Any other, and NH3, is raised by the layer's spreading pressure times its van der Waals footprint, and if it's volatile by at most its binding. Any attraction in DFT's layers is left out, unless single atoms gather into islands. A gas with a calculated vapour pressure counts as volatile above 1e-4 Pa, a sharp switch that can itself start or stop the growth. Only this cycle's own layers lend their curves, so another cycle on this face may crowd the same fragment differently. A molecule that may lie on top of the layer takes almost no room, so one that evaporates slowly can pile up past a layer. A metal complex's saddle is raised as its reactants are, and any other by the mean of its two sides. There are no hydrogen bonds between unlike species, so NH3 and H2O are hindered too much. In 5678 of our rev-vdW-DF2 calculations of a fragment or a saddle in a layer of another, made after this rule was chosen, the mean rise was 0.52 eV, and 0.80 eV by this rule, whose mean error was 0.50 eV (77% of the rises' mean size). 40% of those layers were of O, CO, Cl or F, and 75% on pure metals. A full layer can jam, since a step's products need their whole size in it, which can give a false lack of growth. Growth can be very sensitive to those sizes: making one residue 7% smaller cut one cycle's a hundredfold, and giving fragments that differ only in H their own sizes, in place of one, moved some onsets by over 200 K, in several functionals alike. The model also assumes that H crowds only H, that bare metal atoms crowd only each other, that a co-reactant's own O, N, halogen, Si, B, Al or Zn species crowd only each other (but for O beside a halide or oxide precursor), and that all the rest crowd each other. In DFT's layers those groups do crowd each other. The assumption stands in for a real layer's defects and for reactions on top of it, so the groups' amounts can add up to more than a real face holds. One further run has a single group. Where a layer was calculated in two cells, and its lone fragment binds more strongly in the wider one than in the narrower, that gain is left out, as is any smaller repulsion."}, "checks_against_measurements": ["This model missed our pass mark against published processes (70% of each outcome right, and temperatures within 50 K, better than guessing their median and 75% in order). So did an earlier version, whose cases guided its changes. It ran at its own doses, on flat faces, and is fitted to no case, but wasn't built blind to any. Growth counted, self-limited or not, at any temperature that the paper tried, unless one foreign solid stayed favoured. The figures are rev-vdW-DF2's. Its new cases are too few for a pass. Of 6 processes that grew the metal, it grew it in 3, but all of those are just old cases with one more dose. In 6 that grew an oxide or a nitride, it grew no metal, but nothing else either. For 7 precursors, its temperatures of decomposition were a mean 219 K from the published ones (42% of the absolute temperature; +162 K with its sign), or 120 K (23%; +40 K) if their carbon can become graphite, against 85 K for guessing their median. Many of the published ones are only upper bounds, and one is disputed. On the old cases, which are no test of the changes, it grew the metal in 19 of the 24 that did (RPBE in 4, and rev-vdW-DF2 in 2 if every adsorbate crowds every other), and wrongly in 3 of the 11 that didn't. It was off by 78 K (16%; +58 K) in 18 lowest reported temperatures of growth, against 47 K for guessing, and by 267 K (50%; +255 K) in 8 of decomposition, or 126 K (24%; +37 K) with graphite, against 86 K. Temperatures outside 50 to 650 °C count as those ends, and without graphite 9 of the 15 precursors didn't decompose below 650 °C. Most of the processes that grew the metal burn the ligands of Ru, Rh or Ir, and none confirms the model's growth from a chloride, or of a silicide or an aluminide.", "Against the tabulated enthalpies of 26 whole reactions of 12 precursors (halides, carbonyls and RuO₄), for each molecule of precursor, the mean absolute error was 1.57 eV (47% of the mean size) in rev-vdW-DF2, 1.59 (47%) in r²SCAN+rVV10, 1.94 (57%) in optB88-vdW and 1.76 (52%) in RPBE. Every one was too far uphill in every method, so the methods' spread doesn't show this error. VASP repeated three of them in all but RPBE, and was a further 0.05 to 0.36 eV uphill (2% to 13% of the error). In rev-vdW-DF2, 93 differences between them of over 0.3 eV (5.1 on average) were 15% off, and 95% had the right sign. So rev-vdW-DF2 missed our pass mark (0.5 eV and 15%). For 3 that burn two precursors' ligands, the mean absolute error was 5.53 eV (8.9% of the mean size) in rev-vdW-DF2, 4.46 (7.1%) in r²SCAN+rVV10, 5.67 (9.1%) in optB88-vdW and 4.88 (7.8%) in RPBE. So rev-vdW-DF2 missed our pass mark (the same).", "Against 15 barriers of small molecules on Ru, Rh, Ir and NiAl, derived from measurements (three are those of functionals that match molecular beams, one of them RPBE), the mean absolute error was 0.41 eV (46% of the mean size) in rev-vdW-DF2, 0.50 (55%) in r²SCAN+rVV10, 0.35 (39%) in optB88-vdW and 0.16 (18%) in RPBE. On average rev-vdW-DF2 put the 7 from the gas 0.56 eV (77%) too low, the 5 splittings on the surface 0.29 eV (31%) too low and the 3 recombinations 0.28 eV (22%) too high. In rev-vdW-DF2, 29 differences between them of over 0.2 eV (0.87 on average) were 58% off, and 86% had the right sign. So rev-vdW-DF2 missed our pass mark (0.2 eV and 25%, with differences under 50% off and 85% right in sign). RPBE met it. Trends between faces are barely tested. No measured case had a halogen, a precursor or a large ligand, or was on Mo or a silicide.", "Against 9 binding energies of H, O and small molecules on Ru, Rh and Ir, derived from measurements, the mean absolute error was 0.33 eV (29% of the mean size) in rev-vdW-DF2, 0.49 (43%) in r²SCAN+rVV10, 0.33 (29%) in optB88-vdW and 0.29 (25%) in RPBE. In rev-vdW-DF2, all of them were too strong. RPBE's error is mostly that of NH₃ and two alkanes, which it binds too weakly or not at all. In rev-vdW-DF2, 7 differences between them of over 0.2 eV (0.61 on average) were 25% off, and 100% had the right sign. So rev-vdW-DF2 missed our pass mark (0.2 eV and 25%, with differences under 50% off and 85% right in sign). Trends between faces are barely tested. No measured case had a halogen, a precursor or a large ligand, or was on Mo or a compound."], "this_network": {"fragments": 77, "steps": {"with a saddle": 97, "with no saddle on their lowest proposed path": 4, "with an estimated top": 3, "dropped, since a fragment of theirs falls apart by itself": 1, "left out for want of a value": 1}, "layers": 12, "left_out": ["Ru(EtCp)2* → Ru(EtCp)* + (EtCp)*"]}, "how_steps_are_given": "Each functional's list is the reaction energy and the barrier (electronic, in eV), and log10 of the rate constant per second at 200, 300 and 400 °C. All are for the bare face, and count from reactants that lie apart, so crowding changes them. A rate is the constant times each reactant's coverage, and a landing's is for one site at its dose's pressure. The bonds and the prefactor are rev-vdW-DF2's, and the prefactor goes with the electronic barrier at 300 °C. The lists of fastest steps rank only scissions, chosen transfers and desorption, and not additions or most other reverse steps, which may be faster.", "cycle": {"simulation": "rev-vdW-DF2's at 400 °C", "outcome": "no growth of RuAl, with solid C favoured", "route": "A closed route for one unit of film, which doesn't run at any useful rate. It's pieced together from the commonest steps in any of that simulation's cycles, with a preference for taking up a co-reactant and for ordinary by-products. On balance this route takes up no H2. It builds more of a large ligand than it takes up, by running that ligand's breakdown backwards. That is unlikely to be real, as the listed steps can make few other large molecules.", "net": {"reaction": "Ru(EtCp)2(g) + [Al(CH3)2Cl]2(g) → RuAl(s) + Al(CH3)Cl2(g) + 2.12 cyclo[C(CHCH3)CHCHCHCH](g) + 7/10 H2(g) + 2.16 CH4(g)", "electronic energy, and free energy at 200, 300 and 400 °C with each gas at 1 bar, in eV": {"rev-vdW-DF2": [1.63, -1.43, -2.0, -2.57], "r²SCAN+rVV10": [2.0, -1.06, -1.63, -2.2], "optB88-vdW": [1.7, -1.36, -1.93, -2.5], "RPBE": [0.9, -2.16, -2.73, -3.29]}, "agreement": "The functionals agree on the sign at 300 °C, where they differ by up to 1.10 eV, or 53% of its mean size.", "by_other_methods": {"about": "Enthalpy at 298 K, partly from measurement. The gases and the solid's free atoms are in each method, in Gaussians, with rev-vdW-DF2's vibrations. The atoms condense by their elements' measured enthalpies of sublimation (CRC Handbook, 2000), and a compound forms from its elements in rev-vdW-DF2. It has no spin–orbit coupling, whose lowering of a heavy atom would put deposition further downhill. No rate or simulation uses it. Against the tabulated enthalpies of 12 reductions of gaseous halides and oxides by H₂, the mean absolute error was 0.46 eV (20% of the mean size) in ωB97M-V, 0.55 (23%) in ωB97M(2) and 0.35 (15%) in CCSD(T). So ωB97M-V missed our pass mark (0.5 eV and 15%). On the 26 reactions by which the slabs' methods were checked, the mean absolute error was 0.72 eV (21% of the mean size) in ωB97M-V, 0.85 (25%) in ωB97M(2) and 0.32 (9.4%) in CCSD(T). On the 3 that burn ligands, the mean absolute error was 1.68 eV (2.7% of the mean size) in ωB97M-V, 1.68 (2.7%) in ωB97M(2) and 0.32 (2.1%) in CCSD(T) (on the 1 that gave a value). No scored case had Rh or Ir.", "enthalpy_at_25_°C_eV": {"CCSD(T)": 2.15, "ωB97M-V": 2.08, "ωB97M(2)": 2.68}}}, "doses": [{"dose": "Ru(EtCp)2", "sum": "1/9 Ru4Al13(s) + Ru(EtCp)2(g) → 13/9 RuAl(s) + 2 cyclo[C(CHC)CCCHCH]* + 6 H2(g)", "steps": [{"step": "Ru(EtCp)2(g) → Ru(EtCp)2*", "rev-vdW-DF2": [-0.75, 0.0, 3.7, 3.6, 3.6], "r²SCAN+rVV10": [-0.79, 0.0, 3.7, 3.6, 3.6], "optB88-vdW": [-0.88, 0.0, 3.7, 3.6, 3.6], "RPBE": [0.29, 0.29, -4.5, -3.7, -3.2]}, {"step": "Ru(EtCp)2* → Ru(cyclo[C(CHCH3)CHCHCHCH])(EtCp)* + H*", "rev-vdW-DF2": [-0.96, 1.18, 1.5, 3.5, 4.8], "r²SCAN+rVV10": [-0.6, 1.23, 1.1, 3.1, 4.5], "optB88-vdW": [-1.05, 1.27, 0.6, 2.7, 4.2], "RPBE": [-0.08, 1.53, -2.2, 0.4, 2.2], "bonds_at_the_saddle": "C–H 1.54 Å", "log10_prefactor": 13.9}, {"step": "Ru(cyclo[C(CHCH3)CHCHCHCH])(EtCp)* → Ru(EtCp)* + cyclo[C(CHCH3)CHCHCHCH]*", "rev-vdW-DF2": [-1.21, 0.12, 11.4, 11.6, 11.7], "r²SCAN+rVV10": [-1.1, 0.21, 10.4, 10.8, 11.1], "optB88-vdW": [-1.26, 0.08, 11.8, 11.9, 12.0], "RPBE": [-1.49, 0.02, 12.4, 12.4, 12.5], "bonds_at_the_saddle": "Ru–C 3.07 Å", "log10_prefactor": 12.6}, {"step": "Ru(EtCp)* → Ru(cyclo[C(CHCH3)CHCHCHCH])* + H*", "rev-vdW-DF2": [0.64, 1.23, 1.4, 3.4, 4.8], "r²SCAN+rVV10": [0.91, 1.41, -0.5, 1.8, 3.5], "optB88-vdW": [0.56, 1.18, 1.9, 3.8, 5.2], "RPBE": [0.78, 1.3, 0.6, 2.8, 4.3], "bonds_at_the_saddle": "C–H 1.89 Å", "log10_prefactor": 14.2}, {"step": "Ru(cyclo[C(CHCH3)CHCHCHCH])* → Ru* + cyclo[C(CHCH3)CHCHCHCH]*", "note": "Its top is the highest of several saddles.", "rev-vdW-DF2": [0.58, 1.15, 1.3, 3.4, 4.8], "r²SCAN+rVV10": [0.78, 1.31, -0.4, 2.0, 3.7], "optB88-vdW": [0.46, 1.05, 2.4, 4.3, 5.6], "RPBE": [0.53, 1.2, 0.8, 2.9, 4.5], "bonds_at_the_saddle": "Ru–C 2.34 Å", "log10_prefactor": 13.5}, {"step": "cyclo[C(CHCH3)CHCHCHCH]* → cyclo[C(CHCH2)CHCHCHCH]* + H*", "times": "2", "rev-vdW-DF2": [0.49, 1.31, 0.6, 2.8, 4.4], "r²SCAN+rVV10": [0.76, 1.45, -0.8, 1.6, 3.4], "optB88-vdW": [0.41, 1.27, 1.0, 3.2, 4.7], "RPBE": [0.48, 1.29, 0.9, 3.0, 4.6], "bonds_at_the_saddle": "C–H 1.92 Å", "log10_prefactor": 14.4}, {"step": "cyclo[C(CHCH2)CHCHCHCH]* → cyclo[C(CHCH)CHCHCHCH]* + H*", "times": "2", "rev-vdW-DF2": [0.7, 1.33, 0.7, 2.9, 4.5], "r²SCAN+rVV10": [0.77, 1.25, 1.6, 3.7, 5.1], "optB88-vdW": [0.63, 1.42, -0.3, 2.1, 3.8], "RPBE": [0.6, 1.48, -0.9, 1.6, 3.4], "bonds_at_the_saddle": "C–H 1.59 Å", "log10_prefactor": 14.6}, {"step": "cyclo[C(CHCH)CHCHCHCH]* → cyclo[C(CHC)CHCHCHCH]* + H*", "times": "2", "rev-vdW-DF2": [0.78, 1.01, 3.5, 5.1, 6.3], "r²SCAN+rVV10": [0.87, 1.06, 3.0, 4.7, 5.9], "optB88-vdW": [0.79, 1.07, 2.8, 4.6, 5.8], "RPBE": [0.91, 1.23, 1.1, 3.1, 4.5], "bonds_at_the_saddle": "C–H 1.82 Å", "log10_prefactor": 14.0}, {"step": "cyclo[C(CHC)CHCHCHCH]* → cyclo[C(CHC)CCHCHCH]* + H*", "times": "2", "rev-vdW-DF2": [0.42, 1.48, -2.3, 0.2, 2.0], "r²SCAN+rVV10": [0.62, 1.52, -2.7, -0.1, 1.8], "optB88-vdW": [0.33, 1.5, -2.5, 0.1, 1.9], "RPBE": [0.41, 1.41, -1.6, 0.9, 2.6], "bonds_at_the_saddle": "C–H 1.25 Å", "log10_prefactor": 13.3}, {"step": "cyclo[C(CHC)CCHCHCH]* → cyclo[C(CHC)CCCHCH]* + H*", "times": "2", "rev-vdW-DF2": [0.33, 1.53, -0.8, 1.8, 3.6], "r²SCAN+rVV10": [0.39, 1.42, 0.4, 2.8, 4.5], "optB88-vdW": [0.32, 1.73, -2.9, 0.1, 2.2], "RPBE": [0.44, 1.63, -1.8, 1.0, 2.9], "bonds_at_the_saddle": "C–H 1.56 Å", "log10_prefactor": 15.2}, {"step": "1/9 Ru4Al13(s) → 4/9 RuAl(s) + Al*", "reaction_energy_eV": {"rev-vdW-DF2": 1.17, "r²SCAN+rVV10": 1.48, "optB88-vdW": 1.11, "RPBE": 1.12}}, {"step": "2 H* → H2*", "times": "6", "rev-vdW-DF2": [0.34, 1.19, 0.7, 2.8, 4.3], "r²SCAN+rVV10": [0.15, 1.0, 2.8, 4.5, 5.8], "optB88-vdW": [0.44, 1.35, -1.0, 1.4, 3.2], "RPBE": [0.33, 1.31, -0.6, 1.8, 3.5], "bonds_at_the_saddle": "H–H 1.11 Å", "log10_prefactor": 13.3}, {"step": "H2* → H2(g)", "times": "6", "rev-vdW-DF2": [0.05, 0.05, 11.7, 11.7, 11.6], "r²SCAN+rVV10": [0.04, 0.04, 11.8, 11.7, 11.6], "optB88-vdW": [0.06, 0.06, 11.6, 11.6, 11.5], "RPBE": [-0.01, 0.0, 12.3, 12.1, 12.0], "log10_prefactor": 12.1}, {"step": "Ru* → Ru(s)", "reaction_energy_eV": {"rev-vdW-DF2": -1.54, "r²SCAN+rVV10": -1.83, "optB88-vdW": -1.37, "RPBE": -1.11}}, {"step": "Ru(s) + Al* → RuAl(s)", "reaction_energy_eV": {"rev-vdW-DF2": -2.03, "r²SCAN+rVV10": -2.45, "optB88-vdW": -1.98, "RPBE": -2.0}}]}, {"dose": "Al(CH3)2Cl", "sum": "4/9 RuAl(s) + [Al(CH3)2Cl]2(g) → 1/9 Ru4Al13(s) + Al(CH3)Cl2(g) + 0.12 cyclo[C(CHC)CCCHCH]* + 2.16 CH4(g)", "steps": [{"step": "[Al(CH3)2Cl]2(g) → 2 Al(CH3)2Cl*", "rev-vdW-DF2": [-2.27, 0.0, 4.4, 2.6, 1.0], "r²SCAN+rVV10": [-2.47, 0.0, 4.7, 3.8, 2.2], "optB88-vdW": [-2.25, 0.0, 4.5, 3.0, 1.4], "RPBE": [-0.83, 0.0, 1.1, -0.5, -2.0]}, {"step": "Al(CH3)2Cl* → Al(CH3)2* + Cl*", "rev-vdW-DF2": [0.54, 0.54, 7.4, 8.4, 9.1], "r²SCAN+rVV10": [0.68, 0.68, 6.0, 7.2, 8.1], "optB88-vdW": [0.52, 0.52, 7.7, 8.7, 9.3], "RPBE": [0.38, 0.46, 8.2, 9.1, 9.7], "bonds_at_the_saddle": "Al–Cl 3.73 Å", "log10_prefactor": 13.2}, {"step": "Al(CH3)2Cl* → Al(CH3)Cl* + CH3*", "rev-vdW-DF2": [0.43, 0.88, 3.9, 5.6, 6.7], "r²SCAN+rVV10": [0.64, 1.2, 0.5, 2.7, 4.3], "optB88-vdW": [0.36, 0.81, 4.7, 6.2, 7.2], "RPBE": [0.23, 0.79, 4.9, 6.4, 7.4], "bonds_at_the_saddle": "Al–C 3.41 Å", "log10_prefactor": 13.3}, {"step": "Al(CH3)2* → Al(CH3)* + CH3*", "rev-vdW-DF2": [0.34, 0.6, 6.4, 7.4, 8.2], "r²SCAN+rVV10": [0.66, 0.93, 2.8, 4.5, 5.7], "optB88-vdW": [0.33, 0.55, 6.9, 7.9, 8.6], "RPBE": [0.27, 0.68, 5.5, 6.7, 7.6], "bonds_at_the_saddle": "Al–C 3.56 Å", "log10_prefactor": 12.7}, {"step": "Al(CH3)Cl* + Cl* → Al(CH3)Cl2*", "rev-vdW-DF2": [-0.48, 0.04, 11.6, 11.7, 11.8], "r²SCAN+rVV10": [-0.62, 0.04, 11.6, 11.7, 11.8], "optB88-vdW": [-0.45, 0.04, 11.6, 11.7, 11.8], "RPBE": [-0.32, 0.13, 10.7, 11.0, 11.1], "bonds_at_the_saddle": "Al–Cl 3.89 Å", "log10_prefactor": 12.1}, {"step": "Al(CH3)Cl2* → Al(CH3)Cl2(g)", "rev-vdW-DF2": [2.19, 2.19, -4.9, -1.0, 1.8], "r²SCAN+rVV10": [2.31, 2.31, -6.1, -2.0, 0.9], "optB88-vdW": [2.25, 2.25, -5.4, -1.4, 1.4], "RPBE": [1.35, 1.35, 4.1, 6.5, 8.1], "log10_prefactor": 18.3}, {"step": "Al(CH3)* → Al* + CH3*", "rev-vdW-DF2": [-0.21, 0.18, 10.7, 11.0, 11.3], "r²SCAN+rVV10": [-0.04, 0.4, 8.4, 9.1, 9.6], "optB88-vdW": [-0.28, 0.11, 11.5, 11.7, 11.8], "RPBE": [-0.32, 0.21, 10.4, 10.8, 11.1], "bonds_at_the_saddle": "Al–C 2.97 Å", "log10_prefactor": 12.7}, {"step": "CH3* → CH2* + H*", "times": "0.48", "rev-vdW-DF2": [0.78, 1.94, -7.1, -3.8, -1.4], "r²SCAN+rVV10": [1.02, 2.0, -7.7, -4.3, -1.8], "optB88-vdW": [0.7, 2.04, -8.2, -4.7, -2.2], "RPBE": [0.83, 2.09, -8.7, -5.1, -2.5], "bonds_at_the_saddle": "C–H 1.45 Å", "log10_prefactor": 13.3}, {"step": "CH2* → CH* + H*", "times": "0.48", "rev-vdW-DF2": [0.54, 1.45, -1.0, 1.5, 3.2], "r²SCAN+rVV10": [0.58, 1.44, -0.9, 1.5, 3.3], "optB88-vdW": [0.58, 1.54, -2.0, 0.7, 2.5], "RPBE": [0.6, 1.62, -2.8, 0.0, 2.0], "bonds_at_the_saddle": "C–H 1.90 Å", "log10_prefactor": 14.2}, {"step": "CH* → C* + H*", "times": "0.36", "rev-vdW-DF2": [0.53, 1.45, -1.7, 0.8, 2.7], "r²SCAN+rVV10": [0.76, 1.45, -1.7, 0.9, 2.7], "optB88-vdW": [0.42, 1.48, -2.0, 0.6, 2.5], "RPBE": [0.43, 1.62, -3.5, -0.6, 1.4], "bonds_at_the_saddle": "C–H 1.67 Å", "log10_prefactor": 13.6}, {"step": "CH3* + C* → CH3C*", "times": "0.36", "rev-vdW-DF2": [0.09, 1.34, -1.5, 1.0, 2.8], "r²SCAN+rVV10": [0.0, 1.31, -1.1, 1.3, 3.0], "optB88-vdW": [0.18, 1.43, -2.4, 0.2, 2.1], "RPBE": [0.3, 1.49, -3.0, -0.3, 1.7], "bonds_at_the_saddle": "C–C 2.23 Å", "log10_prefactor": 12.8}, {"step": "CH3C* → CH2C* + H*", "times": "0.36", "rev-vdW-DF2": [0.16, 0.7, 6.6, 7.7, 8.5], "r²SCAN+rVV10": [0.22, 0.78, 5.7, 6.9, 7.8], "optB88-vdW": [0.13, 0.68, 6.8, 7.9, 8.6], "RPBE": [0.19, 0.79, 5.6, 6.9, 7.8], "bonds_at_the_saddle": "C–H 1.85 Å", "log10_prefactor": 13.8}, {"step": "CH2C* → CHC* + H*", "times": "0.36", "rev-vdW-DF2": [0.17, 0.81, 5.5, 6.8, 7.7], "r²SCAN+rVV10": [0.38, 1.03, 3.2, 4.9, 6.1], "optB88-vdW": [0.09, 0.74, 6.3, 7.4, 8.2], "RPBE": [0.11, 0.81, 5.5, 6.8, 7.7], "bonds_at_the_saddle": "C–H 1.82 Å", "log10_prefactor": 13.9}, {"step": "CHC* → C2* + H*", "times": "0.12", "rev-vdW-DF2": [0.29, 0.69, 6.6, 7.7, 8.4], "r²SCAN+rVV10": [0.27, 0.68, 6.6, 7.7, 8.5], "optB88-vdW": [0.2, 0.64, 7.1, 8.1, 8.8], "RPBE": [0.33, 0.81, 5.3, 6.6, 7.5], "bonds_at_the_saddle": "C–H 1.88 Å", "log10_prefactor": 13.7}, {"step": "CHC* + CH* → CHCHC*", "times": "0.12", "rev-vdW-DF2": [-1.02, 0.69, 5.4, 6.7, 7.6], "r²SCAN+rVV10": [-1.02, 0.65, 5.8, 7.0, 7.9], "optB88-vdW": [-1.08, 0.78, 4.4, 5.9, 6.9], "RPBE": [-1.0, 0.82, 4.0, 5.5, 6.6], "bonds_at_the_saddle": "C–C 2.24 Å", "log10_prefactor": 12.8}, {"step": "CHCHC* + C2* → CCHCHCC*", "times": "0.12", "rev-vdW-DF2": [-0.59, 0.46, 7.6, 8.5, 9.1], "r²SCAN+rVV10": [-0.52, 0.48, 7.5, 8.4, 9.0], "optB88-vdW": [-0.49, 0.5, 7.3, 8.2, 8.9], "RPBE": [-0.46, 0.57, 6.5, 7.6, 8.3], "bonds_at_the_saddle": "C–C 2.45 Å", "log10_prefactor": 12.6}, {"step": "CCHCHCC* → cyclo[CCCCHCH]*", "times": "0.12", "rev-vdW-DF2": [-0.52, 1.01, 2.9, 4.7, 6.0], "r²SCAN+rVV10": [-0.55, 0.92, 3.8, 5.5, 6.7], "optB88-vdW": [-0.52, 1.1, 1.9, 3.9, 5.3], "RPBE": [-0.66, 0.99, 3.0, 4.8, 6.1], "bonds_at_the_saddle": "C–C 2.24 Å", "log10_prefactor": 13.6}, {"step": "cyclo[CCCCHCH]* + CHC* → cyclo[C(CHC)CCCHCH]*", "times": "0.12", "rev-vdW-DF2": [-1.17, 0.58, 6.2, 7.2, 8.0], "r²SCAN+rVV10": [-1.38, 0.6, 5.9, 7.0, 7.8], "optB88-vdW": [-1.08, 0.58, 6.1, 7.2, 7.9], "RPBE": [-1.0, 0.69, 5.0, 6.3, 7.1], "bonds_at_the_saddle": "C–C 2.37 Å", "log10_prefactor": 12.3}, {"step": "CH3* + H* → CH4*", "times": "2.16", "rev-vdW-DF2": [-0.03, 1.46, -2.7, -0.1, 1.9], "r²SCAN+rVV10": [-0.25, 1.28, -0.8, 1.5, 3.2], "optB88-vdW": [0.07, 1.63, -4.5, -1.5, 0.6], "RPBE": [-0.14, 1.6, -4.2, -1.3, 0.8], "bonds_at_the_saddle": "C–H 1.52 Å", "log10_prefactor": 12.8}, {"step": "CH4* → CH4(g)", "times": "2.16", "rev-vdW-DF2": [0.12, 0.12, 11.4, 11.5, 11.4], "r²SCAN+rVV10": [0.13, 0.13, 11.3, 11.4, 11.4], "optB88-vdW": [0.15, 0.15, 11.1, 11.2, 11.2], "RPBE": [-0.04, 0.0, 13.0, 12.8, 12.6], "log10_prefactor": 12.5}, {"step": "4/9 RuAl(s) + Al* → 1/9 Ru4Al13(s)", "reaction_energy_eV": {"rev-vdW-DF2": -1.17, "r²SCAN+rVV10": -1.48, "optB88-vdW": -1.11, "RPBE": -1.12}}]}, {"dose": "H2", "sum": "2.12 cyclo[C(CHC)CCCHCH]* + 53/10 H2(g) → 2.12 cyclo[C(CHCH3)CHCHCHCH](g)", "steps": [{"step": "H2(g) → H2*", "times": "53/10", "rev-vdW-DF2": [-0.05, 0.0, 5.8, 5.7, 5.7], "r²SCAN+rVV10": [-0.04, 0.0, 5.8, 5.7, 5.7], "optB88-vdW": [-0.06, 0.0, 5.8, 5.7, 5.7], "RPBE": [0.01, 0.01, 5.8, 5.7, 5.7]}, {"step": "H2* → 2 H*", "times": "53/10", "rev-vdW-DF2": [-0.34, 0.86, 1.5, 2.9, 3.9], "r²SCAN+rVV10": [-0.15, 0.84, 1.6, 3.0, 4.0], "optB88-vdW": [-0.44, 0.91, 0.9, 2.4, 3.4], "RPBE": [-0.33, 0.98, 0.2, 1.8, 3.0], "bonds_at_the_saddle": "H–H 1.11 Å", "log10_prefactor": 10.4}, {"step": "cyclo[C(CHC)CCCHCH]* + H* → cyclo[C(CHC)CCHCHCH]*", "times": "2.12", "rev-vdW-DF2": [-0.33, 1.2, 1.3, 3.5, 5.0], "r²SCAN+rVV10": [-0.39, 1.03, 3.1, 5.0, 6.3], "optB88-vdW": [-0.32, 1.41, -1.0, 1.6, 3.5], "RPBE": [-0.44, 1.19, 1.4, 3.6, 5.1], "bonds_at_the_saddle": "C–H 1.56 Å", "log10_prefactor": 14.0}, {"step": "cyclo[C(CHC)CCHCHCH]* + H* → cyclo[C(CHC)CHCHCHCH]*", "times": "2.12", "rev-vdW-DF2": [-0.42, 1.06, 1.2, 3.2, 4.6], "r²SCAN+rVV10": [-0.62, 0.9, 2.8, 4.5, 5.7], "optB88-vdW": [-0.33, 1.17, -0.1, 2.1, 3.7], "RPBE": [-0.41, 1.0, 1.8, 3.7, 5.0], "bonds_at_the_saddle": "C–H 1.25 Å", "log10_prefactor": 12.5}, {"step": "cyclo[C(CHC)CHCHCHCH]* + H* → cyclo[C(CHCH)CHCHCHCH]*", "times": "2.12", "rev-vdW-DF2": [-0.78, 0.22, 10.6, 10.9, 11.2], "r²SCAN+rVV10": [-0.87, 0.19, 10.9, 11.2, 11.4], "optB88-vdW": [-0.79, 0.28, 10.0, 10.4, 10.8], "RPBE": [-0.91, 0.33, 9.4, 10.0, 10.4], "bonds_at_the_saddle": "C–H 1.82 Å", "log10_prefactor": 12.9}, {"step": "cyclo[C(CHCH)CHCHCHCH]* + H* → cyclo[C(CHCH2)CHCHCHCH]*", "times": "2.12", "rev-vdW-DF2": [-0.7, 0.63, 6.4, 7.5, 8.3], "r²SCAN+rVV10": [-0.77, 0.48, 8.1, 8.9, 9.4], "optB88-vdW": [-0.63, 0.79, 4.8, 6.1, 7.1], "RPBE": [-0.6, 0.87, 3.9, 5.4, 6.5], "bonds_at_the_saddle": "C–H 1.59 Å", "log10_prefactor": 13.1}, {"step": "cyclo[C(CHCH2)CHCHCHCH]* + H* → cyclo[C(CHCH3)CHCHCHCH]*", "times": "2.12", "rev-vdW-DF2": [-0.49, 0.82, 4.8, 6.4, 7.5], "r²SCAN+rVV10": [-0.76, 0.69, 6.2, 7.5, 8.5], "optB88-vdW": [-0.41, 0.87, 4.3, 6.0, 7.2], "RPBE": [-0.48, 0.81, 4.9, 6.5, 7.6], "bonds_at_the_saddle": "C–H 1.92 Å", "log10_prefactor": 13.6}, {"step": "cyclo[C(CHCH3)CHCHCHCH]* → cyclo[C(CHCH3)CHCHCHCH](g)", "times": "2.12", "rev-vdW-DF2": [2.64, 2.64, -9.2, -4.4, -1.0], "r²SCAN+rVV10": [2.63, 2.63, -9.1, -4.3, -0.9], "optB88-vdW": [2.68, 2.68, -9.6, -4.7, -1.3], "RPBE": [1.41, 1.41, 3.9, 6.5, 8.2], "log10_prefactor": 18.9}]}]}, "competing_reactions": {"fastest_steps_of_each_reactant_and_ligand": {"Ru(EtCp)2*": [{"step": "Ru(EtCp)2* → Ru(EtCp)2(g)", "rev-vdW-DF2": [0.75, 0.75, 10.1, 11.3, 12.2], "r²SCAN+rVV10": [0.79, 0.79, 9.7, 11.0, 11.8], "optB88-vdW": [0.88, 0.88, 8.7, 10.2, 11.2], "RPBE": [-0.29, 0.0, 13.0, 13.1, 13.1], "log10_prefactor": 17.9}, {"step": "Ru(EtCp)2* → Ru(cyclo[C(CHCH3)CHCHCHCH])(EtCp)* + H*", "values": "as above"}, {"step": "Ru(EtCp)2* + H* → Ru(EtCp)* + EtCpH*", "note": "Its top isn't a converged saddle, but is held where a learned potential's was.", "rev-vdW-DF2": [-1.8, -10.3, -6.3, -3.5], "r²SCAN+rVV10": [-1.56, 2.4, -11.6, -7.4, -4.5], "optB88-vdW": [-1.84, 2.31, -10.6, -6.6, -3.8], "RPBE": [-1.22, 2.72, -15.0, -10.2, -6.9], "log10_prefactor": 13.7}], "Al(CH3)2Cl*": [{"step": "Al(CH3)2Cl* → Al(CH3)2* + Cl*", "values": "as above"}, {"step": "Al(CH3)2Cl* → Al(CH3)Cl* + CH3*", "values": "as above"}, {"step": "Al(CH3)2Cl* → Al(CH3)2Cl(g)", "rev-vdW-DF2": [1.77, 1.77, 0.4, 3.6, 5.7], "r²SCAN+rVV10": [1.95, 1.95, -1.5, 2.0, 4.4], "optB88-vdW": [1.79, 1.79, 0.3, 3.4, 5.6], "RPBE": [0.88, 0.88, 9.9, 11.4, 12.4], "log10_prefactor": 19.2}], "H2*": [{"step": "H2* → H2(g)", "values": "as above"}, {"step": "H2* → 2 H*", "values": "as above"}], "(EtCp)*": [{"step": "(EtCp)* → cyclo[C(CHCH3)CHCHCHCH]* + H*", "rev-vdW-DF2": [-0.32, 1.01, 3.4, 4.9, 6.0], "r²SCAN+rVV10": [-0.14, 1.04, 3.0, 4.6, 5.8], "optB88-vdW": [-0.37, 1.08, 2.5, 4.2, 5.4], "RPBE": [-0.14, 1.28, 0.4, 2.5, 4.0], "bonds_at_the_saddle": "C–H 1.58 Å", "log10_prefactor": 13.8}], "CH3*": [{"step": "CH3* → CH2* + H*", "values": "as above"}, {"step": "CH3* → CH3(g)", "rev-vdW-DF2": [2.35, 2.35, -8.4, -4.3, -1.4], "r²SCAN+rVV10": [2.12, 2.12, -5.9, -2.2, 0.3], "optB88-vdW": [2.38, 2.38, -8.7, -4.5, -1.6], "RPBE": [2.03, 2.03, -5.0, -1.5, 1.0], "log10_prefactor": 16.4}]}, "the_precursor_alone": {"about": "One dose and purge of the precursor on the clean face at 400 °C, in rev-vdW-DF2's simulation.", "gases_given_off_less_taken_up_per_nm2": {"H2(g)": 0.024, "C2H2(g)": 0.007, "Ru(EtCp)2(g)": -0.0055}, "left_on_each_nm2": {}, "one_of_its_routes": "Ru(EtCp)2(g) → Ru(s) + 2 cyclo[CCCHCHCH]* + 2 C2H2(g) + 4 H2(g)", "steps": [{"step": "Ru(EtCp)2(g) → Ru(EtCp)2*", "values": "as above"}, {"step": "Ru(EtCp)2* → Ru(cyclo[C(CHCH3)CHCHCHCH])(EtCp)* + H*", "values": "as above"}, {"step": "Ru(cyclo[C(CHCH3)CHCHCHCH])(EtCp)* → Ru(EtCp)* + cyclo[C(CHCH3)CHCHCHCH]*", "values": "as above"}, {"step": "Ru(EtCp)* → Ru(cyclo[C(CHCH3)CHCHCHCH])* + H*", "values": "as above"}, {"step": "Ru(cyclo[C(CHCH3)CHCHCHCH])* → Ru* + cyclo[C(CHCH3)CHCHCHCH]*", "values": "as above"}, {"step": "cyclo[C(CHCH3)CHCHCHCH]* → cyclo[C(CHCH2)CHCHCHCH]* + H*", "times": "2", "values": "as above"}, {"step": "cyclo[C(CHCH2)CHCHCHCH]* → cyclo[C(CHCH)CHCHCHCH]* + H*", "times": "2", "values": "as above"}, {"step": "cyclo[C(CHCH)CHCHCHCH]* → cyclo[C(CHC)CHCHCHCH]* + H*", "times": "2", "values": "as above"}, {"step": "cyclo[C(CHC)CHCHCHCH]* → cyclo[C(CHC)CCHCHCH]* + H*", "times": "2", "values": "as above"}, {"step": "cyclo[C(CHC)CCHCHCH]* → cyclo[CCCHCHCH]* + CHC*", "times": "2", "rev-vdW-DF2": [0.14, 1.32, -0.2, 2.2, 3.9], "r²SCAN+rVV10": [0.14, 1.21, 1.0, 3.2, 4.7], "optB88-vdW": [0.12, 1.36, -0.7, 1.8, 3.5], "RPBE": [0.11, 1.47, -1.8, 0.8, 2.7], "bonds_at_the_saddle": "C–C 2.10 Å", "log10_prefactor": 13.8}, {"step": "CHC* + H* → C2H2*", "times": "2", "rev-vdW-DF2": [-0.5, 0.52, 7.7, 8.7, 9.4], "r²SCAN+rVV10": [-0.53, 0.35, 9.5, 10.1, 10.6], "optB88-vdW": [-0.55, 0.61, 6.7, 7.8, 8.6], "RPBE": [-0.64, 0.63, 6.5, 7.7, 8.5], "bonds_at_the_saddle": "C–H 1.79 Å", "log10_prefactor": 13.2}, {"step": "C2H2* → C2H2(g)", "times": "2", "rev-vdW-DF2": [1.75, 1.75, -1.6, 1.5, 3.7], "r²SCAN+rVV10": [1.64, 1.64, -0.4, 2.5, 4.6], "optB88-vdW": [1.84, 1.84, -2.5, 0.8, 3.1], "RPBE": [1.39, 1.39, 2.2, 4.7, 6.4], "log10_prefactor": 17.0}, {"step": "2 H* → H2*", "times": "4", "values": "as above"}, {"step": "H2* → H2(g)", "times": "4", "values": "as above"}, {"step": "Ru* → Ru(s)", "values": "as above"}]}, "by_thermodynamics": {"about": "Each reactant's most favourable overall reaction by itself or with the film, whatever its rate, among the calculated solids and this network's gases, by rev-vdW-DF2's free energy at 300 °C.", "Ru(EtCp)2": {"reaction": "Ru(EtCp)2(g) → Ru(s) + 19/2 C(s) + 9/2 CH4(g)", "electronic energy, and free energy at 200, 300 and 400 °C with each gas at 1 bar, in eV": {"rev-vdW-DF2": [-4.77, -7.06, -7.48, -7.89], "r²SCAN+rVV10": [-4.83, -7.13, -7.55, -7.95], "optB88-vdW": [-4.96, -7.26, -7.68, -8.08], "RPBE": [-3.83, -6.12, -6.54, -6.95]}, "agreement": "The functionals agree on the sign at 300 °C, where they differ by up to 1.14 eV, or 16% of its mean size."}, "Al(CH3)2Cl": {"reaction": "4/3 RuAl(s) + Al(CH3)2Cl(g) → 2/3 Ru2Al3(s) + 1/3 AlCl3(s) + 1/2 C(s) + 3/2 CH4(g)", "electronic energy, and free energy at 200, 300 and 400 °C with each gas at 1 bar, in eV": {"rev-vdW-DF2": [-1.63, -1.45, -1.41, -1.38], "r²SCAN+rVV10": [-1.81, -1.62, -1.59, -1.55], "optB88-vdW": [-1.58, -1.39, -1.36, -1.32], "RPBE": [-1.16, -0.98, -0.95, -0.91]}, "agreement": "The functionals agree on the sign at 300 °C, where they differ by up to 0.64 eV, or 48% of its mean size."}, "H2": "none"}, "decomposition_in_the_gas": {"method": "Single points in Gaussian bases in our DFT code, on PBE0-D3(BJ) structures, for the single steps that a search with the learned potential OrbMol-v2 found likeliest. Saddles have transition-state theory's rates, and bonds that break without one a ceiling, from rejoining at every collision. The rates are for 10 Pa of the vapour in 100 Pa of N2, and are forward ones alone, so less is lost where the products rejoin. Surfaces, chains and routes of several steps aren't counted, and can be far faster. Against 5 measured rates of silanes' and aluminium alkyls' eliminations at high pressure, the rates were off by a mean factor of 18.1 in ωB97M-V, 19.8 in PBE0-D3(BJ) and 86.0 in r²SCAN-D4. As free-energy barriers, in ωB97M-V, 8 differences between them of over 0.2 eV (0.68 on average) were 29% off, and 100% had the right sign. So ωB97M-V missed our pass mark (tenfold, with differences under 50% off and 85% right in sign). No transition metal's rate was checked, nor the slowing at low pressure. These rates aren't in the simulation.", "Ru(EtCp)2": {"fastest_at_400_°C": "Ru(EtCp)2 → Ru(cyclo[C(CH2)CHCHCHCH])(EtCp) + CH3", "log10 of a ceiling on the calculated channels' forward rate per second at 200, 300 and 400 °C": {"ωB97M-V": [-18.3, -11.7, -7.0], "PBE0-D3(BJ)": [-16.8, -10.4, -5.9], "r²SCAN-D4": [-13.3, -7.5, -3.5], "ωB97M(2)": [-18.6, -11.9, -7.2], "CCSD(T)": [-17.8, -11.2, -6.6]}}, "Al(CH3)2Cl": {"fastest_at_400_°C": "Al(CH3)2Cl → Al(CH3)Cl + CH3", "doubts": ["Some of these results are doubtful; see the notes after them."], "log10 of a ceiling on the calculated channels' forward rate per second at 200, 300 and 400 °C": {"ωB97M-V": [-21.8, -14.8, -9.9], "PBE0-D3(BJ)": [-19.4, -12.7, -8.2], "r²SCAN-D4": [-18.0, -11.5, -7.2], "ωB97M(2)": [-21.3, -14.4, -9.6], "CCSD(T)": [-20.6, -13.8, -9.1]}, "notes_on_the_results": {"doubts": ["The splitting of Al2(CH3)4Cl2 isn't counted as decomposition. In ωB97M-V, 0.942% of the formula units in 10 Pa are single Al(CH3)2Cl at 100 °C, and 100% at 400 °C. The total lacks their reactions with each other, and the oligomers' own channels."]}}, "H2": {"fastest_at_400_°C": "H2 → 2 H", "log10 of a ceiling on the calculated channels' forward rate per second at 200, 300 and 400 °C": {"ωB97M-V": [-39.8, -31.6, -25.8], "PBE0-D3(BJ)": [-38.0, -30.1, -24.5], "r²SCAN-D4": [-39.4, -31.3, -25.6], "ωB97M(2)": [-39.8, -31.6, -25.8], "CCSD(T)": [-40.2, -31.9, -26.1]}}}}, "simulated_growth": {"about": "Simulated every 25 °C. Growth is the metal's atoms a nm² in the last cycle, and counts from 0.15. It's unlimited, as in chemical vapour deposition, if it's over 30 or if a dose of the precursor by itself still deposits over a quarter as much after 200 to 1,900 s of it, on the shared steps, which lack any traps or routes that this cycle's add. That deposit may then still be changing, by tenfold or more. What one reactant deposits otherwise is named at about that share, and etching is a net loss of the metal. Such rates assume an endless supply of gas. Self-limited growth needn't be saturated, since the cycle may clear the residues that stop a reactant by itself. A window is where growth is self-limited, the metal's share of the deposit is within 9 at.% of the film's, the precursor doesn't go on depositing with its residues, and no foreign solid is named. One is named only if it's favoured at the end of every dose (in unlimited growth, of the precursor's), among the elements and the incomplete set of compounds, nearly all binary, that were calculated. The face also has to hold over one atom a nm² of each of its foreign elements, even if only in whole ligands, so a solid may be favoured within a window too. Of several, the one that gains most for each of its atoms is named, though another may be more stable. All four functionals put every checked deposition from a halide, a carbonyl or RuO4 too far uphill, by about half of its enthalpy's mean size, so a lack of growth, or etching, may be false even where they agree.", "doubt": "Its outcome depends on steps whose tops weren't found. The precursor's carbon has no sink in the model's main runs, so any that stays shuts the face, and limits the growth by assumption. A lack of deposition by the precursor alone, or a window's upper end, is therefore no sign that it's stable. In the other limit, if its carbon can also become graphite with no barrier, which may be too easy, the precursor alone still stops up to 650 °C in rev-vdW-DF2. Other residues, or fragments that don't reach bare C, can still shut the face, so that is no sign of stability either.", "rev-vdW-DF2": {"outcomes": {"50 °C": "no growth of RuAl", "75 to 450 °C": "no growth of RuAl, with solid C favoured", "475 to 525 °C": "no growth of RuAl, with solid C favoured; the co-reactant by itself, from the clean face, goes on depositing its own metal", "550 to 575 °C": "no growth of RuAl, with solid C favoured", "600 to 650 °C": "no growth of RuAl"}, "°C": [100, 150, 200, 250, 300, 350, 400], "Ru in a cycle": [0, 0, 0, 0, 0, 0, 0], "Al in a cycle": [0, 0, 0.018, 0, 0.013, 0, 0], "Ru from the precursor alone, with no sink for its carbon": [0, 0, 0, 0, 0, 0, 0], "Ru from the precursor alone, if its residues can form solids, and its carbon graphite, with no barrier": [0, 0, 0, 0, 0, 0, 0], "still_changing_in_the_last_cycle": "300 °C", "C left in broken ligands by its first dose": [0, 0, 0.0052, 0.012, 0.024, 0.041, 0.061], "at_400_°C_where_the_cycles_give_no_growth": {"left_on_each_nm2": {"cyclo[CCCHCHCH]*": 3.4, "Al*": 1.2, "Cl*": 0.94}, "most_limiting_step": "The face is still slowly filling with C, of which the doses remove less than they bring."}}, "r²SCAN+rVV10": {"outcomes": {"50 to 75 °C": "no growth of RuAl", "100 to 225 °C": "no growth of RuAl, with solid C favoured", "250 °C": "no growth of RuAl", "275 °C": "no growth of RuAl; the co-reactant by itself, from the clean face, goes on depositing its own metal", "300 °C": "the cycles deposit an excess of the co-reactant's metal, with solid C favoured; the co-reactant by itself, from the clean face, goes on depositing its own metal", "325 to 375 °C": "the cycles deposit an excess of the co-reactant's metal, with solid Al4C3 favoured; the co-reactant by itself, from the clean face, goes on depositing its own metal", "400 to 575 °C": "the cycles deposit an excess of the co-reactant's metal, with solid C favoured; the co-reactant by itself, from the clean face, goes on depositing its own metal", "600 to 650 °C": "the cycles deposit an excess of the co-reactant's metal; the co-reactant by itself, from the clean face, goes on depositing its own metal"}, "°C": [100, 150, 200, 250, 300, 350, 400], "Ru in a cycle": [0, 0, 0, 0, 0, 0, 0], "Al in a cycle": [0, 0, 0.0055, 0.027, 1.2, 13, 97], "Ru from the precursor alone, with no sink for its carbon": [0, 0, 0, 0, 0, 0, 0], "Ru from the precursor alone, if its residues can form solids, and its carbon graphite, with no barrier": [0, 0, 0, 0, 0, 0, 0], "atoms from Al(CH3)2Cl alone, in one dose after a long exposure of the clean face": [0, 0, 0.0052, 0.052, 1.2, 14, 97], "still_changing_in_the_last_cycle": "250 °C", "C left in broken ligands by its first dose": [0, 0, 0, 0.0074, 0.023, 0.042, 0.064], "at_275_°C_where_the_cycles_give_no_growth": {"left_on_each_nm2": {"Al*": 5.6, "Cl*": 1.3, "cyclo[CCCHCHCH]*": 0.18, "H*": 0.054}, "most_limiting_step": "The face is still slowly filling with C, of which the doses remove less than they bring."}}, "optB88-vdW": {"outcomes": {"50 to 75 °C": "no growth of RuAl", "100 to 575 °C": "no growth of RuAl, with solid C favoured", "600 to 650 °C": "no growth of RuAl"}, "°C": [100, 150, 200, 250, 300, 350, 400], "Ru in a cycle": [0, 0, 0, 0, 0, 0, 0], "Al in a cycle": [0, 0, 0.014, 0, 0, 0, 0], "Ru from the precursor alone, with no sink for its carbon": [0, 0, 0, 0, 0, 0, 0], "Ru from the precursor alone, if its residues can form solids, and its carbon graphite, with no barrier": [0, 0, 0, 0, 0, 0, 0], "C left in broken ligands by its first dose": [0, 0.0071, 0.016, 0.034, 0.063, 0.1, 0.13], "at_400_°C_where_the_cycles_give_no_growth": {"left_on_each_nm2": {"cyclo[CCCHCHCH]*": 1.6, "Cl*": 1.5}, "most_limiting_step": "The face is still slowly filling with C, of which the doses remove less than they bring."}}, "RPBE": {"outcomes": {"50 to 75 °C": "no growth of RuAl", "100 to 250 °C": "no growth of RuAl, with solid C favoured", "275 °C": "no growth of RuAl; the co-reactant by itself, from the clean face, goes on depositing its own metal", "300 to 525 °C": "the cycles deposit an excess of the co-reactant's metal; the co-reactant by itself, from the clean face, goes on depositing its own metal", "550 °C": "the cycles deposit an excess of the co-reactant's metal", "575 to 650 °C": "no growth of RuAl"}, "°C": [100, 150, 200, 250, 300, 350, 400], "Ru in a cycle": [0, 0, 0, 0, 0, 0, 0], "Al in a cycle": [0, 0.0068, 0.015, 0.16, 2.5, 22, 96], "Ru from the precursor alone, with no sink for its carbon": [0, 0, 0, 0, 0, 0, 0], "Ru from the precursor alone, if its residues can form solids, and its carbon graphite, with no barrier": [0, 0, 0, 0, 0, 0, 0], "atoms from Al(CH3)2Cl alone, in one dose after a long exposure of the clean face": [0, 0, 0.015, 0.14, 2.3, 22, 96], "still_changing_in_the_last_cycle": "175 and 225 to 250 °C", "C left in broken ligands by its first dose": [0, 0, 0, 0, 0, 0, 0], "at_275_°C_where_the_cycles_give_no_growth": {"left_on_each_nm2": {"Al*": 5.8, "CH3*": 0.95}}}, "rev-vdW-DF2, if every adsorbate crowds every other": {"50 °C": "no growth of RuAl", "75 to 325 °C": "no growth of RuAl, with solid C favoured", "350 to 375 °C": "no growth of RuAl, with solid C favoured; the co-reactant by itself, from the clean face, goes on depositing its own metal", "400 to 550 °C": "the cycles deposit an excess of the co-reactant's metal, with solid C favoured; the co-reactant by itself, from the clean face, goes on depositing its own metal", "575 to 650 °C": "the cycles deposit an excess of the co-reactant's metal; the co-reactant by itself, from the clean face, goes on depositing its own metal"}, "rev-vdW-DF2, if a metal atom can join or leave the film with one halogen, as at a kink": {"50 °C": "no growth of RuAl", "75 to 450 °C": "no growth of RuAl, with solid C favoured", "475 to 525 °C": "no growth of RuAl, with solid C favoured; the co-reactant by itself, from the clean face, goes on depositing its own metal", "550 to 575 °C": "no growth of RuAl, with solid C favoured", "600 to 650 °C": "no growth of RuAl"}}, "one_simulated_cycle": {"about": "Cycle 100 of rev-vdW-DF2's simulation at 400 °C, on each nm². Only the largest amounts are given.", "doses": [{"dose": "Ru(EtCp)2", "gases_given_off_less_taken_up": {"AlCl(g)": 0.046}, "left_after_its_purge": {"cyclo[CCCHCHCH]*": 3.4, "Al*": 1.2, "Cl*": 0.89}, "change_in_solids": {"RuAl2(s)": 0.024}}, {"dose": "Al(CH3)2Cl", "gases_given_off_less_taken_up": {"Al(CH3)2Cl(g)": -38000, "Al(CH3)Cl2(g)": 19000, "Al(CH3)3(g)": 19000, "CH3(g)": 43, "AlCl(g)": 20, "[Al(CH3)2Cl]2(g)": -11, "AlH(CH3)2(g)": 2.4}, "left_after_its_purge": {"cyclo[CCCHCHCH]*": 3.1, "Al*": 1.4, "Cl*": 1.4, "cyclo[C(CHC)CCCHCH]*": 0.31, "C2*": 0.094}, "change_in_solids": {"RuAl2(s)": -0.25, "Ru4Al13(s)": 0.059}}, {"dose": "H2", "gases_given_off_less_taken_up": {"H2(g)": -0.42, "AlCl(g)": 0.41, "C2H2(g)": 0.39, "C2H4(g)": 0.011}, "left_after_its_purge": {"cyclo[CCCHCHCH]*": 3.4, "Al*": 1.2, "Cl*": 0.94}, "change_in_solids": {"RuAl2(s)": 0.22, "Ru4Al13(s)": -0.053}}], "atoms_still_piling_up_in_each_cycle": {"C": 0.0076}}, "simulated_window_up_to_400_°C": {"rev-vdW-DF2": "none", "r²SCAN+rVV10": "none", "optB88-vdW": "none", "RPBE": "none", "agreement": "No functional has one.", "rev-vdW-DF2, if every adsorbate crowds every other": "none", "rev-vdW-DF2, if the steps whose tops weren't found have no barrier": "none", "rev-vdW-DF2, if a metal atom can join or leave the film with one halogen, as at a kink": "none"}}